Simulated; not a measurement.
{"formula": "NaAgVBr6", "space_group": "C2", "property": "effective masses", "method": {"name": "r²SCAN+U+rVV10 without spin–orbit coupling or phonons, as the bare bands' conductivity masses, averaged over each edge's carriers at 300 K", "program": "The DFT code and BoltzTraP2 26.3.1", "known_error": "We have no test on magnets, whose masses depend strongly on the functional and the U."}, "notes": ["A carrier's mass is the harmonic mean over directions.", "The distance to the next band is the least at one k-point, among the states within 0.1 eV of the edge.", "A density-of-states mass is that of one band with both spins which would hold as many carriers.", "The moments are held in their order, which a real crystal may have lost at 300 K. Another order, even of nearly the same energy, can halve or double a heavy mass.", "These masses can depend strongly on the U, and with the same U two codes differed by a quarter in one of our tests. Real carriers in such a crystal may hop as small polarons, which are left out.", "Coordinates of k are in the reciprocal axes of the conventional cell.", "The remaining notes are on the crystal's structure and ground state.", "In our tests on five chlorides and bromides, the gap in r²SCAN with a U was up to 1.5 eV too narrow.", "r²SCAN+U+rVV10 can choose the wrong magnetic order, or give one to a crystal that really has none.", "With a U, an order of the d orbitals can distort a crystal far more than it really does."], "caution": "Some of these results are doubtful; see the notes after them.", "values": {"electron_mass_mₑ": 2.2, "electron_masses_by_direction_mₑ": {"at 22° from the normal to the ab plane": 1.1, "along b": 2.5, "at 18° from [10−1]": 12}, "electron_density_of_states_mass_mₑ": 1.8, "effective_density_of_conduction_states_at_300_K_per_cm3": 5.9e+19, "conduction_bottom_at": "zone-boundary point k = (0, 1, 0.5)", "distance_to_the_next_conduction_band_of_its_spin_eV": 0.85, "distance_to_the_conduction_bottom_of_the_other_spin_eV": 2.21, "hole_mass_mₑ": 1.8, "hole_masses_by_direction_mₑ": {"along [10−1]": 1.5, "along b": 1.9, "at 5° from [101]": 2.2}, "hole_density_of_states_mass_mₑ": 3.2, "effective_density_of_valence_states_at_300_K_per_cm3": 1.4e+20, "valence_top_at": "zone-boundary point k = (0, 0, 0.5)", "distance_to_the_next_valence_band_of_its_spin_eV": 0.26, "distance_to_the_valence_top_of_the_other_spin_eV": 0.0}, "structure": {"cell": {"a": 7.034, "b": 11.321, "c": 6.301, "beta": 93.75}, "sites": [["Na", "2a", 0, 0, 0], ["Ag", "2b", 0, 0.676, 0.5], ["V", "2b", 0, 0.3313, 0.5], ["Br", "4c", 0.1375, 0.5013, 0.7403], ["Br", "4c", 0.1564, 0.1896, 0.7494], ["Br", "4c", 0.1987, 0.8359, 0.7176]], "relaxed_in": "r²SCAN+U+rVV10 (U = 1 eV on V)", "starting_structure": "a calculated one from the Alexandria database"}, "ground_state": {"method": "r²SCAN+U+rVV10", "program": "dft", "energy_above_hull_meV_per_atom": 44, "magnetic_order": "ferrimagnetic"}, "notes_on_the_results": {"notes": ["The gap of these bands, 0.17 eV, is well under HSE06's, 0.82, but HSE06 can overstate the gaps of such compounds, so either may be the nearer.", "The real crystal may be a metal, without these band edges.", "The remaining notes are on the crystal's structure and ground state.", "The crystal's relaxation began in space group P312 with 9 atoms in the primitive cell, and didn't keep that symmetry."]}, "run_times": {"this_property": ["r²SCAN+U+rVV10 single point with band energies, 5 runs (9 atoms, 160 k-points, spin-polarised): from 24 s (bands at 72 k-points) to 2.4 min (bands at 320 k-points) on 16 vCPUs (Intel Xeon), summing to 4.9 min.", "BoltzTraP2, band interpolation and Boltzmann transport (9 atoms, 6 bands, 578 irreducible k-points): 6 s on 4 vCPUs (Intel Xeon).", "Together these used 79 vCPU-minutes."]}}